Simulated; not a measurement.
{"formula": "CsRb5Br6", "space_group": "C2/m", "property": "spin–orbit splittings at the band edges", "method": {"name": "r²SCAN with spin–orbit coupling", "program": "dft", "known_error": "In our tests on 11 semiconductors with no atom heavier than tellurium, r²SCAN's split-off energies were typically 5% under the measured ones (in Carrier and Wei, arXiv:cond-mat/0403409), while its gaps are usually too narrow, and its spin splittings have had only one test against measurement (Sakano et al., arXiv:1205.3005)."}, "notes": ["The bands, and so the gap, were made self-consistent with spin–orbit coupling, with no atom moved.", "The crystal has an inversion, which with time reversal keeps every level twofold, so no band's spins are split.", "The remaining notes are on the crystal's structure and ground state.", "The gap of a halide in r²SCAN+rVV10 is typically 25 to 35% too narrow, by our tests."], "caution": "Some of these results are doubtful; see the notes after them.", "values": {"r²SCAN_gap_without_the_coupling_eV": 4.96, "r²SCAN_gap_with_the_coupling_eV": 4.8, "valence_top_at": "Γ", "conduction_bottom_at": "Γ", "valence_spin_splitting_meV": 0, "valence_spin_splitting_coefficient_α_eV_Å": 0, "conduction_spin_splitting_meV": 0, "conduction_spin_splitting_coefficient_α_eV_Å": 0}, "structure": {"cell": {"a": 8.469, "b": 14.663, "c": 8.463, "beta": 109.5}, "sites": [["Cs", "2a", 0, 0, 0], ["Rb", "2d", 0, 0.5, 0.5], ["Rb", "4g", 0, 0.3327, 0], ["Rb", "4h", 0, 0.1642, 0.5], ["Br", "4i", 0.2582, 0, 0.7458], ["Br", "8j", 0.2432, 0.3286, 0.7443]], "relaxed_in": "r²SCAN+rVV10", "starting_structure": "a calculated one from the Alexandria database"}, "ground_state": {"method": "r²SCAN+rVV10", "program": "dft", "energy_above_hull_meV_per_atom": 13, "magnetic_order": "none"}, "notes_on_the_results": {"notes": ["Without the coupling, the valence edge at Γ has three levels within 9.3 meV. With it, the second pair of levels there lies 4.9 meV lower than the first, and the third 277 meV lower. The closest fit to one threefold level has a split-off energy of 274 meV. That doesn't count as a value, since without the coupling another level lies only 222 meV beyond them, and may be among those pairs.", "Without the coupling, the conduction edge isn't a threefold level that lies clear of the other bands, so it gets no split-off energy."]}, "run_times": {"this_property": ["r²SCAN single point (12 atoms, 3×3×3 k-mesh): 12 s on 4 vCPUs (Intel Xeon).", "r²SCAN single point (12 atoms, 100 k-points): 4 s on 16 vCPUs (AMD EPYC).", "r²SCAN single point with band energies (12 atoms, 3×3×3 k-mesh, bands at 75 k-points): 6 s on 16 vCPUs (AMD EPYC).", "r²SCAN single point with band energies (12 atoms, 3×3×3 k-mesh, bands at 5 k-points): 9 s on 4 vCPUs (Intel Xeon).", "r²SCAN+SOC single point with band energies (12 atoms, 3×3×3 k-mesh, with a search for the band edges over many further k-points): 21 s on 16 vCPUs (Intel Xeon).", "Together these used 9.7 vCPU-minutes."]}}